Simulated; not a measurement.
{"formula": "Zr6Co2Ru", "space_group": "Immm", "property": "Bader charges", "method": {"name": "r²SCAN, with Bader's analysis of the density", "program": "our DFT code", "known_error": "In our tests on over 100 crystals, our DFT code's and VASP's mean charges of an element differed by 0.01 e in the median, and by about 0.3 e at most, in perchlorates, where our DFT code's match a calculation with all the electrons."}, "notes": ["Sites are numbered by element in the order of the structure's list, and are given only where an element's atoms differ by 0.05 e or more.", "A Bader charge is not an oxidation state: in a salt it's usually smaller, and in an alloy it also counts how the atoms share the space.", "Our own script averages the atoms' charges, and gives any maximum of the density on a bond between two like atoms of a non-metal or metalloid to those atoms.", "Electrons between the atoms, as in an electride, count as an atom's unless the density has a maximum there.", "The remaining notes are on the crystal's structure and ground state.", "r²SCAN puts the magnetic metals Cr, Fe and Co too low in energy beside many of their compounds, so one that has been made can seem unstable, most of all where that element is among its competing phases."], "values": {"mean_charges_e": {"Zr": 1.01, "Co": -1.8, "Ru": -2.46}, "charges_of_unlike_sites_e": {"Zr1": 1.03, "Zr2": 0.89, "Zr3": 1.1, "Co1": -1.69, "Co2": -1.91, "Ru1": -2.26, "Ru2": -2.65}, "mean_basin_volumes_Å3": {"Zr": 17.3, "Co": 19.1, "Ru": 28.6}}, "structure": {"cell": {"a": 8.729, "b": 8.75, "c": 8.915}, "sites": [["Zr", "8l", 0, 0.1995, 0.1718], ["Zr", "8m", 0.3102, 0, 0.2394], ["Zr", "8n", 0.3207, 0.2872, 0], ["Co", "4e", 0.1532, 0, 0], ["Co", "4i", 0, 0, 0.3646], ["Ru", "2b", 0, 0.5, 0.5], ["Ru", "2d", 0.5, 0, 0.5]], "relaxed_in": "r²SCAN", "starting_structure": "a calculated one from the Alexandria database"}, "ground_state": {"method": "r²SCAN", "program": "our DFT code", "energy_above_hull_meV_per_atom": 60, "magnetic_order": "none"}, "run_times": {"this_property": ["Our DFT code, r²SCAN single point with Bader charges (18 atoms, 256 k-points): 45 s on 16 vCPUs (AMD EPYC)."]}}